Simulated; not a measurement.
{"formula": "Y6SeO12", "space_group": "R-3", "property": "point defect", "of": {"defect": "Y vacancy"}, "method": {"name": "r²SCAN supercell at one k-point, searched from several starting structures in PBEsol, corrected for its size, and set against HSE06's band edges", "program": "VASP 6.6.1, with our DFT code for the band edges and the permittivity, and pydefect 0.10.1 for the correction", "known_error": "This sort of defect wasn't checked systematically, but donors' levels deeper than 0.1 eV were 0.4 eV from measured ones on average, and anion vacancies' 0.6 eV, and localised holes were up to 0.8 eV too deep; formation energies were 0.5 eV off for Schottky and Frenkel pairs, nearly all in halides, and a like calculation of neutral oxygen vacancies was 0.8 eV off."}, "notes": ["Charges from +3 to −3 were calculated, in a supercell of 76 atoms whose images lie 9.7 Å apart. There, at one mean-value k-point, away from Γ, VASP relaxed 71 defect structures with PBEsol, and then, with r²SCAN, the best at each charge that the defect held. A relaxation stops, often at its first step in the second functional, once it is predicted to gain under 4 meV more in the first or 8 meV in the second, and that gain is counted. One that runs out of steps may have up to 50 meV left. The size correction (after Kumagai and Oba) uses a static permittivity of 14.3 to 15.6 by axis.", "At a charge of −1 or above, the vacancy's holes can bond the anions around it in many ways. So further starting structures brought those anions together, or moved one towards the empty site. The most promising new structures, if any, were also relaxed in r²SCAN, and count where it finds them clearly lower. A still lower one isn't ruled out.", "The remaining notes are on the crystal's structure and ground state.", "The gap in r²SCAN is typically 20 to 30% too narrow, by our tests."], "caution": "Some of these results are doubtful; see the notes after them.", "values": {"host_band_gap_eV": 3.92, "stable_charges": [3, 2, 1, 0, -1, -2, -3], "transition_levels": [{"charges": "+3/+2", "above_valence_band_eV": 0.76, "below_conduction_band_eV": 3.15}, {"charges": "+2/+1", "above_valence_band_eV": 1.1, "below_conduction_band_eV": 2.81}, {"charges": "+1/0", "above_valence_band_eV": 1.52, "below_conduction_band_eV": 2.4}, {"charges": "0/-1", "above_valence_band_eV": 1.6, "below_conduction_band_eV": 2.31}, {"charges": "-1/-2", "above_valence_band_eV": null, "below_conduction_band_eV": null}, {"charges": "-2/-3", "above_valence_band_eV": 2.11, "below_conduction_band_eV": 1.8, "kind": "hole localised at the defect"}], "formation_energy_with_fermi_level_at_valence_band_top_eV": {"+3": 1.43, "+2": 2.19, "+1": 3.3, "0": 4.82, "-1": 6.42, "-2": 8.2, "-3": 10.31}, "formation_energy_with_fermi_level_in_mid_gap_eV": 4.28, "growth_for_these_energies": {"chemical_potentials_from_elements_at_0_K_eV": {"Y": -8.73}, "in_equilibrium_with": ["the phases into which the crystal would decompose, in its place", "solid Y₂O₃ from the Materials Project", "solid Y₂O₂(SeO₄) (structure by analogy)", "solid Y₂(SeO₃)₃ (structure by analogy)"]}, "unpaired_electrons": {"+3": 2, "+2": 1, "+1": 0, "0": 1, "-1": 0, "-2": 1, "-3": 0}, "capture_of_a_carrier": {"charge_before": -2, "captures": "electron", "zero_phonon_line_eV": 1.81, "relaxation_energy_eV": 1.26, "mean_phonon_energy_meV": 49, "huang_rhys_factor": 25.8, "classical_barrier_to_nonradiative_capture_eV": 0.06, "emission_peak_if_radiative_eV": null, "emission_width_at_300_K_eV": null}}, "structure": {"cell": {"a": 9.664, "c": 9.29}, "sites": [["Y", "18f", 0.045, 0.2554, 0.6456], ["Se", "3a", 0, 0, 0], ["O", "18f", 0.0337, 0.2266, 0.4033], ["O", "18f", 0.0436, 0.1772, 0.8925]], "relaxed_in": "r²SCAN", "starting_structure": "a guess, made by putting other elements into another crystal's structure, and relaxing or resizing it with learned potentials"}, "ground_state": {"method": "r²SCAN", "program": "our DFT code", "energy_above_hull_meV_per_atom": 8, "magnetic_order": "none"}, "notes_on_the_results": {"notes": ["Aligned by the mean electrostatic potential, HSE06's valence-band top lies 0.77 eV below r²SCAN's, and its conduction-band bottom 0.42 eV above r²SCAN's, whose gap is 2.72 eV with the supercell's settings. Unless it is said below, a deep level stays put while those edges move, so its depth changes by that edge's shift.", "The level (−1/−2) isn't settled, since if the localised hole comes out too deep, it comes out too near the valence band. The crossing (−1/−3) doesn't depend on that, and lies 1.94 eV above the valence-band top. At the level (−2/−3) the hole is localised on a single O (one with 3 Y neighbours). Its energy is taken from the orbital that it empties, in the distorted cell with that orbital filled, since r²SCAN would spread it out, and moves with the valence-band top from r²SCAN to HSE06.", "At a charge of −3, its 7 nearest O (at first 2.17 to 2.61 Å away) move by up to 0.4 Å outwards. At a charge of −1, its 7 nearest O (at first 2.17 to 2.61 Å away) move by up to 0.3 Å outwards and 0.4 Å inwards, and two O have formed a bond of 1.51 Å. At a charge of 0, with one unpaired electron and 82% of the atoms' spin on two O, its 7 nearest O (at first 2.17 to 2.61 Å away) move by up to 0.2 Å outwards and 0.4 Å inwards, and two O have formed a bond of 1.49 Å. At a charge of +1, its 7 nearest O (at first 2.17 to 2.61 Å away) move by up to 0.2 Å outwards and 0.5 Å inwards, and 4 atoms have between them formed 2 O–O bonds of 1.51 Å. At a charge of +2, with one unpaired electron and 89% of the atoms' spin on four O, its 7 nearest O (at first 2.17 to 2.61 Å away) move by up to 0.2 Å outwards and 0.5 Å inwards, and 4 atoms have between them formed 2 O–O bonds of 1.40 to 1.44 Å. At a charge of −2 the defect has the localised hole. 65% of its orbital is on one O, with 17% in all on two more O nearby. The first O's 3 bonds to Y, of 2.13 to 2.17 Å, lengthen by between 0.11 and 0.16 Å.", "By these energies the crystal can't form from O₂ at 1000 K and 1 bar (−1.10 eV for O), so, of the growths that its competing phases allow, the one that needs the least of that gas is taken, whether or not it is the best. These energies put the crystal 8 meV per atom above its competing phases of other formulas, which is within the functional's error, so it is taken as level with them, which narrows the chemical potentials' range or fixes them.", "At a charge of −2 the defect can capture an electron from the conduction-band bottom, which frees 1.81 eV. The atoms then move, by 2.7 amu^½ Å in mass-weighted distance, and give 1.26 eV to phonons, so the emission peaks at 0.55 eV. Of that relaxation, 0.38 eV is the correction for the cell's size, mostly for the ions' polarisation beyond it. The motion and its forces are only those within the cell. By the forces that set off that motion, the phonons' mean energy is 49 meV, and so the Huang–Rhys factor is 26. That makes the band 0.58 eV wide at half its height in the cold, and 0.68 eV at 300 K. The two states' parabolas cross 0.06 eV up, which is the classical barrier to capture without light. Any error in HSE06's gap passes into these energies. Stiff modes rule the phonons' mean energy, so the Huang–Rhys factor is a lower bound. By these energies so much of what the capture frees goes to phonons that it would hardly give light, so its peak and width are only for information. The electron is taken from its band's edge, though by this method it first traps itself in this crystal, by perhaps 1.00 eV, which would lower the zero-phonon line by as much. In our tests in GaN, this method's emission peaks were 0.15 to 0.9 eV too low.", "By this method a hole also traps itself in the perfect crystal, by 0.72 eV, so no more than the rest of its depth binds it to the defect.", "These numbers aren't settled, and are only for information. Counted from the valence-band top, the runs put the level (−1/−2) at 1.78 eV.", "With the Fermi level less than 0.48 eV below the conduction-band bottom its energy is below zero, so it would form until it had pushed the Fermi level back.", "The size correction reaches 1.7 eV, so the energy at a charge of −3 is less sure. The level (+3/+2) lies inside r²SCAN's own valence band, and would leave the gap if it moved with that edge to HSE06's. By this method, the last hole at a charge of +3 is bound hardly more deeply, if at all, than one that traps itself in the perfect crystal, which gains 0.72 eV with its self-interaction avoided. So it may belong or pass to the host, and that charge may not be stable. The charges 0, −1 and −2 are stable by 0.17 eV at most, which is within this method's error, so they may not all be stable. Its structure at a charge of +3 isn't described here, and may differ by bonds that are broken or made. HSE06 often makes so wide a gap too narrow, by a few tenths of an eV or, in the widest, by over 2 eV, so levels may lie further from one edge or both than is given, and one just inside the true gap may be missed. The edges' error also passes into the formation energies of charged states, and of those with a shallow or localised carrier."]}, "run_times": {"this_property": ["Our DFT code, r²SCAN single point (19 atoms, 54 k-points): 7 s on 4 vCPUs (Intel Xeon).", "Our DFT code, HSE06 single point with band energies (19 atoms, 54 k-points, bands at 1 k-point): 68 s on 16 vCPUs (Intel Xeon).", "Our DFT code, r²SCAN single point with band energies (19 atoms, 100 k-points, bands at 4 k-points): 12 s on 4 vCPUs (Intel Xeon).", "Our DFT code, r²SCAN DFPT Γ-point phonons, permittivity and Born charges with their ground state (19 atoms, 81 k-points, further k-points of its own for the field's response): 54 s on 16 vCPUs (AMD EPYC).", "pydefect, finite-size charge corrections, 85 runs: 2 to 4 s each on 4 vCPUs, summing to 3.5 min.", "Its runs, timed or not, include those on the perfect crystal, and any on an element, but not those behind its hull of competing phases."]}}